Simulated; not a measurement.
{"material": "amorphous Al₃₅Sn₃₁In₂₀Ga₁₄ oxide", "nominal_atomic_percent": {"Al": 13.18, "Ga": 5.27, "In": 7.53, "O": 62.34, "Sn": 11.68}, "how_its_cells_were_made": "The learned potential PET-MAD-S 1.6 cooled 6 melts of about 100 atoms (starting temperature 3300 to 3600 K) at 73 to 80 K/ps, with its pressure corrected to DFT's, to 45% of their starting temperature, and then to 300 K in a few ps. VASP, in r²SCAN+rVV10 without spin, then relaxed each glass's atoms and volume at 0 K. Springs kept the hot anions from pairing. So fast a quench leaves more disorder than a real glass has, and the composition may really crystallise or unmix.", "cell": "Number 3 of 6. One cell's values scatter about the glass's.", "atoms_in_the_cell": {"Al": 13, "Ga": 5, "In": 8, "O": 63, "Sn": 12}, "structure": {"method": "A learned potential's quench, last relaxed in r²SCAN+rVV10 by our DFT code.", "cubic_cell_side_angstrom": 10.786, "positions_angstrom": {"Al": [[3.11, 10.0, 3.42], [1.6, 10.03, 6.28], [6.46, 9.92, 3.53], [1.18, 1.63, 8.55], [2.4, 9.44, 0.92], [7.52, 0.77, 5.35], [9.08, 3.64, 0.45], [7.26, 4.71, 2.73], [5.59, 2.05, 3.21], [2.39, 1.75, 5.77], [1.69, 4.43, 0.87], [1.89, 7.0, 2.67], [5.58, 6.31, 7.65]], "Ga": [[10.26, 4.47, 7.61], [9.95, 10.76, 4.07], [9.05, 7.25, 7.76], [10.76, 6.26, 10.59], [9.22, 3.38, 5.25]], "In": [[7.58, 5.9, 10.27], [1.94, 7.31, 7.63], [1.79, 2.1, 2.93], [5.13, 7.53, 2.1], [10.36, 0.63, 0.87], [7.09, 0.59, 0.67], [4.53, 9.17, 9.54], [1.63, 4.83, 4.97]], "O": [[0.22, 0.8, 2.83], [8.14, 10.27, 4.17], [3.03, 10.41, 10.23], [1.92, 4.28, 2.79], [0.8, 7.49, 9.48], [3.64, 8.05, 0.45], [8.73, 6.95, 3.62], [10.69, 4.37, 0.25], [8.2, 4.88, 1.33], [1.8, 2.47, 0.84], [6.85, 8.66, 2.34], [6.19, 0.58, 2.56], [3.62, 4.51, 0.85], [0.81, 3.32, 8.13], [2.87, 8.7, 6.01], [3.56, 6.43, 2.85], [4.67, 9.15, 3.67], [3.02, 0.15, 1.9], [5.73, 6.38, 0.36], [2.79, 2.16, 9.18], [5.95, 3.59, 2.46], [4.08, 7.34, 8.55], [9.1, 8.98, 8.57], [2.19, 8.74, 2.6], [0.68, 9.57, 0.49], [2.28, 5.41, 6.9], [10.26, 8.95, 3.15], [6.02, 10.45, 5.21], [6.43, 9.59, 10.22], [7.99, 4.44, 4.33], [5.57, 7.29, 6.05], [4.67, 4.94, 8.6], [8.04, 3.81, 9.78], [7.94, 0.91, 9.56], [7.09, 6.88, 8.48], [2.66, 0.21, 4.84], [0.06, 9.76, 5.43], [9.09, 1.63, 4.84], [0.07, 0.68, 9.5], [1.03, 6.7, 4.18], [6.2, 6.04, 3.29], [5.82, 2.54, 7.71], [9.16, 7.19, 0.33], [8.37, 7.56, 6.05], [6.31, 2.17, 4.85], [8.86, 3.31, 7.13], [2.17, 5.16, 9.78], [1.53, 9.38, 7.95], [6.44, 5.08, 6.52], [3.48, 2.79, 6.65], [10.41, 4.71, 5.75], [1.5, 0.89, 7.0], [7.84, 0.61, 7.07], [1.27, 6.28, 1.19], [8.76, 10.07, 0.99], [10.76, 7.3, 6.76], [5.46, 9.71, 7.73], [3.87, 2.36, 3.21], [5.36, 1.68, 0.12], [1.33, 2.74, 4.87], [8.88, 2.06, 1.11], [9.66, 5.78, 8.77], [4.14, 4.57, 4.83]], "Sn": [[3.95, 6.05, 10.29], [2.84, 3.98, 8.24], [0.17, 9.4, 9.36], [7.37, 10.06, 8.5], [5.32, 3.46, 6.05], [4.8, 9.09, 5.92], [8.81, 8.31, 1.97], [10.22, 7.77, 4.86], [3.47, 1.47, 0.19], [4.06, 4.46, 2.84], [7.61, 2.45, 8.37], [7.2, 6.31, 5.02]]}}, "density": {"method": "The volume that VASP's r²SCAN+rVV10 gave after the learned potential's quench.", "known_error": "It was 4% from the measured density (root mean square) in 45 oxide glasses and dense films.", "g_per_cm3": 5.36}, "thermal_conductivity": {"method": "Calculated by the harmonic theory of Allen and Feldman, in r²SCAN+rVV10 without spin, by our plane-wave PAW DFT code. That relaxed the cell's atoms again at its volume, to 0.003 eV/Å, and found its force constants by perturbation theory, at 500 eV and Γ. They were interpolated to 4×4×4 wavevectors, with the long-ranged forces of the Born charges. A mode's diffusivity sums its couplings to the others by the heat flux, and we gave that sum's delta function a Gaussian's standard deviation of 1.2 meV, which is four spacings of the lower half of the modes. The modes have Bose–Einstein statistics, and the structure is frozen at every temperature. Anharmonicity, the long free paths of sound waves, any electrons' heat and a film's interfaces are left out.", "known_error": "It usually reads low, and it failed its check on films. For about 55 bulk oxide glasses at room temperature, it gave a median 0.8 of the measured value, and 0.65 to 1.1 for eight in ten. About a quarter of those were measured as diffusivities, which we multiplied by our own heat capacities. For 19 oxide and nitride films the median was 0.8 too, but that range was 0.5 to 1.6, and it predicted the changes between one laboratory's films no better than assuming none. In–Zn and In–Ga–Zn oxides read 0.45 to 0.75, and no oxide of Hf or Zr could be checked. Other temperatures are nearly unchecked, and the cold values can be much lower still, as Si₃N₄'s was at 100 K.", "at_300_k_w_per_m_k": 0.789, "along_x_y_and_z_at_300_k_w_per_m_k": [0.712, 0.82, 0.834], "by_temperature_w_per_m_k": {"100 K": 0.388, "150 K": 0.541, "200 K": 0.652, "250 K": 0.732, "300 K": 0.789, "400 K": 0.861, "500 K": 0.901, "600 K": 0.926}}, "dielectric_response": {"method": "Perturbation theory in r²SCAN+rVV10 by our DFT code, on a shifted 2×2×2 mesh, with the ions' part from the harmonic modes at Γ. One soft mode can dominate that part in a cell.", "known_error": "These weren't themselves checked against measurements. In 356 oxide cells both constants were a median 2% above those of a method in VASP, whose static constant erred by about 25% against measured oxides. That one was 1.6 to 1.8 times too high for five of nine films with much La or Zr, and only 0.4 to 0.6 of the four highest measured constants, those of Nb₂O₅, SrTa₂O₆, LaLuO₃ and a bismuth borate.", "electronic_dielectric_constant": 3.66, "static_dielectric_constant": 10.9, "mean_born_charges_e": {"Al": 2.83, "Ga": 3.02, "In": 3.27, "O": -1.98, "Sn": 3.88}}, "run_times": ["r²SCAN+rVV10 relaxation, perturbation theory with a field and Allen–Feldman sums in our DFT code (101 atoms): 528 s on 16 vCPUs (AMD EPYC)."]}